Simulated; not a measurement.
{"step": "Ir(hfac)(CO)2* → Ir(CF3C(O)CC(CF3)O)(CO)2* + H*", "covered_by": "hfac*, 2 in the cell, or 1.2 a nm²", "abbreviations": {"hfac": "hexafluoroacetylacetonate, C5HO2F6"}, "face": "Ir(111)", "about": "Part of a network of reactions for the thermal atomic layer deposition of Ir on itself. The slab was cut from the crystal at rev-vdW-DF2's lattice (a = 3.859 Å), and is 11.1 Å thick, with its lowest 67% of atoms held. In rev-vdW-DF2's tests of this slab with Cl, CO and an adatom, a finer k-mesh than the energies' moved an energy of adsorption by up to 0.02 eV (1.0%), a wider cell (where the site was the same) by 0.05 eV (2.3%), and more held layers by 0.06 eV (2.9%), where the percentages are of those energies' mean size.", "method": "Plane-wave PAW DFT in our DFT code. rev-vdW-DF2 made the structures and vibrations, from starts that learned potentials proposed, and r²SCAN+rVV10, optB88-vdW and RPBE are single points on those structures. optB88-vdW is close kin to rev-vdW-DF2, so their agreement shows little. RPBE has no dispersion, so it binds large fragments too weakly, to the slab and to each other. A star marks what is adsorbed. Energies are electronic, with no zero-point energy unless they say so. PET-MAD ran with D3 dispersion. The slab is Ir150, with its lowest 100 atoms held, in a cell of 1.61 nm² by 30 Å, with a dipole correction. Its k-mesh is 2×2 shifted for structures and 3×3 shifted for energies, which are extrapolated from a Gaussian smearing of 0.2 eV. Each energy had a search for lower electronic states. rev-vdW-DF2's also tested for a magnet, and the other methods have spin only where it found one. In a bond or a structure the slab's atoms are marked (s) and the layer's (l), and z is from the slab's highest atom under the layer alone. Atoms count as bonded within 1.22 times the sum of their covalent radii plus 0.1 Å, and hollows of different stacking aren't told apart. Wavenumbers are with the slab held still, so by the reduced mass the stretch of a bond to one of its atoms is too low, by up to about half where that atom is much the lighter. The layer is held still too, so the stretch of a heavy atom's bond to one of its light atoms can be several times too low. The layer's copies are spectators, and whatever the equation names is added to them. Every structure has that same count, which stay whole on the slab but are arranged anew, and its energy is taken against the layer alone, as its own search arranged it, which needn't be the lowest way. What is added can squeeze the spectators into the rest of a small cell, which can cost more than on a wide face at this coverage. Only a metal atom that is added, bare or in a complex, may bond to spectators, and not if one of its ligands is their like. Any other bond to one counts as another species, and so as another step. Whether such a layer would form, or last at a process's temperature, isn't tested here. Each reactant and product is at its lowest found, in a cell of its own with the whole layer. But Ir(hfac)(CO)2* was sought by landing the free molecule, so a lower form may lie behind a barrier. A path may pass through such a form, and the values still count from the given one.", "the_layer_alone_in_rev-vdW-DF2": {"copies_by_their_bonds": {"C to 1 Ir (×2); O to 1 Ir (×2)": 2}}, "search": "The learned potential PET-MAD began 18 scans and 40 guesses with the bonds half made, tried tops in 64 further arrangements of the spectators, and refined the lowest. DFT tried 3 of its lowest paths, and a lower one may exist. Moves between sites, of the spectators too, are taken to be faster than the step.", "known_errors": ["Against 15 barriers of small molecules on Ru, Rh, Ir and NiAl, derived from measurements (three are those of functionals that match molecular beams, one of them RPBE), the mean absolute error was 0.41 eV (46% of the mean size) in rev-vdW-DF2, 0.50 (55%) in r²SCAN+rVV10, 0.35 (39%) in optB88-vdW and 0.16 (18%) in RPBE. On average rev-vdW-DF2 put the 7 from the gas 0.56 eV (77%) too low, the 5 splittings on the surface 0.29 eV (31%) too low and the 3 recombinations 0.28 eV (22%) too high. In rev-vdW-DF2, 29 differences between them of over 0.2 eV (0.87 on average) were 58% off, and 86% had the right sign. So rev-vdW-DF2 missed our pass mark (0.2 eV and 25%, with differences under 50% off and 85% right in sign). RPBE met it. Trends between faces are barely tested. No measured case had a halogen, a precursor or a large ligand, or was on Mo or a silicide.", "In all 26 whole reactions that were checked against tabulated enthalpies (of metal halides, carbonyls and RuO₄), all four methods put the way from the gaseous precursor to the film too far uphill, by a mean 1.6 to 1.9 eV a molecule (47% to 57% of the mean size). Their spread doesn't show this error, and how it's shared among the steps is unknown.", "That check is of clean faces. Among spectators only two values were checked, water's binding among O on Ru and CO's barrier to burning among O on Rh (with 0.44 of a layer, against the measured 0.5), and the mean absolute error was 0.18 eV (20% of the mean size) in rev-vdW-DF2, 0.33 (37%) in r²SCAN+rVV10, 0.18 (21%) in optB88-vdW and 0.27 (30%) in RPBE. These are too few for a pass.", "A lower arrangement may exist. A fragment that is no step's reactant has seldom had such a start.", "Of 161 random states and tops on covered faces, a search twice as long from another seed found one lower by over 0.1 eV for 29 (18%), by 1.12 eV at most, and only a higher one for 25. It found one for 1 of the 2 that had none.", "In 14 random cases with no spin in the narrower cells, VASP's r²SCAN+rVV10 gave the saddles' heights over their two ends within 0.008 eV of this program's on average (1.0% of their mean size), and 0.04 eV at worst."], "outcome": "The top is a saddle that was converged on DFT's forces, with a negative curvature along its mode. DFT relaxations from its two sides gave the structures before and after it. Those could stop at 0.05 eV/Å, so either may be a shelf and no true minimum.", "top_above_the_reactants_eV": {"covered": {"rev-vdW-DF2": 0.84, "r²SCAN+rVV10": 0.74, "optB88-vdW": 1.08, "RPBE": 1.7, "range": "0.96 eV, 88% of their mean size (0.34 eV without RPBE)"}, "clean": {"rev-vdW-DF2": 1.06, "r²SCAN+rVV10": 1.05, "optB88-vdW": 1.18, "RPBE": 1.0}}, "top_above_the_free_molecule_eV": {"covered": {"rev-vdW-DF2": -2.01, "r²SCAN+rVV10": -2.77, "optB88-vdW": -1.96, "RPBE": 1.21, "range": "3.98 eV, 200% of their mean size (0.81 eV without RPBE)", "signs": "differ, but only by RPBE's"}, "clean": {"rev-vdW-DF2": -1.79, "r²SCAN+rVV10": -2.57, "optB88-vdW": -1.66, "RPBE": 0.93}}, "rise_of_the_top_from_the_clean_face_eV": {"rev-vdW-DF2": -0.22, "r²SCAN+rVV10": -0.21, "optB88-vdW": -0.3, "RPBE": 0.28, "range": "0.58 eV, 230% of their mean size (0.09 eV without RPBE)", "signs": "differ, but only by RPBE's"}, "entrance": "PET-MAD pressed the molecule through the layer onto the slab and lifted it off in several ways, and DFT relaxed only the highest point of the lowest one or two, with the height of its centre held and springs that keep its bonds from stretching far, which can raise it. A point whose layer then moved by over 0.8 Å is passed over, so the easiest way in may be lower. It lay 5.6 Å from the slab, and at -0.22 eV against the free molecule in rev-vdW-DF2. So no clear barrier over the gas was seen, but the potential may hide one further in. The layer moved by up to 0.4 Å in that relaxation, so a point further in may lie higher.", "rates": {"about": "By transition-state theory, at kT/h over the highest in free energy of the top and the two sides, with no tunnelling, diffusion or count of equivalent paths. Where two fragments meet, a constant is per site, and is to be multiplied by both coverages. The adsorbate's atoms vibrate harmonically on a rigid slab, with imaginary modes and those under 50 cm⁻¹ raised to that, which understates the entropy of what is loosely bound. They leave out the layer's own vibrations and the entropy of its arrangements. The products apart have no energy here, so no rise to them is counted.", "°C": [200, 300, 400], "forward": {"rev-vdW-DF2_zero_point_change_to_the_top_eV": -0.24, "rev-vdW-DF2_prefactor_over_the_top_at_300_°C_per_s": "1.8e+12", "log10_rate_constant_per_s": {"rev-vdW-DF2": [5.8, 7.0, 7.9], "r²SCAN+rVV10": [6.9, 7.9, 8.6], "optB88-vdW": [3.2, 4.9, 6.0], "RPBE": [-3.4, -0.6, 1.4], "range": [10.3, 8.5, 7.2], "range_without_RPBE": [3.7, 3.0, 2.6]}}, "from_the_gas": {"about": "Of an ideal gas that is trapped at every collision, and then either leaves or takes this step, on 15 sites a nm². It assumes a free way to where the path begins, which may be a ready hole in the layer, so the real chance may be orders of magnitude lower.", "collisions_per_site_and_s_at_10_Pa": [3800.0, 3400.0, 3200.0], "log10_chance_per_collision_if_the_way_in_is_free": {"rev-vdW-DF2": [0.0, 0.0, 0.0], "r²SCAN+rVV10": [0.0, 0.0, 0.0], "optB88-vdW": [0.0, 0.0, 0.0], "RPBE": [-17.9, -15.9, -14.5], "range": [17.9, 15.9, 14.5], "range_without_RPBE": [0.0, 0.0, 0.0]}}}, "in_rev-vdW-DF2": {"apart": {"Ir(hfac)(CO)2*": "Ir to 3 Ir; C to 1 Ir (×2)"}, "along_the_path": {"before": {"eV_against_the_top_on_the_structures_mesh": -0.12, "parting_C8–H9_Å": 1.18, "bonded": "Ir to 3 Ir; C to 1 Ir (×2); O to 1 Ir (×2); C to 2 Ir; H to 1 Ir"}, "top": {"eV_against_the_top_on_the_structures_mesh": 0.0, "parting_C8–H9_Å": 1.5, "bonded": "Ir to 3 Ir; C to 1 Ir (×2); O to 1 Ir (×2); C to 2 Ir; H to 1 Ir"}, "after": {"eV_against_the_top_on_the_structures_mesh": -0.51, "parting_C8–H9_Å": 2.96, "bonded": "Ir to 3 Ir; C to 1 Ir (×2); O to 1 Ir (×2); C to 2 Ir; H to 2 Ir"}}, "at_the_top": {"bonds_to_the_slab_Å": {"Ir1–Ir(s)": [2.69, 2.7, 2.83], "C4–Ir(s)": [2.08], "O6–Ir(s)": [2.16], "C7–Ir(s)": [2.13], "C8–Ir(s)": [2.15, 2.25], "H9–Ir(s)": [1.67], "O11–Ir(s)": [2.02]}, "own_bonds_Å": {"Ir1–C2": 1.88, "C2–O3": 1.15, "Ir1–C4": 1.97, "C4–O5": 1.18, "O6–C7": 1.42, "C7–C8": 1.53, "Ir1–C10": 2.26, "C8–C10": 1.51, "C10–O11": 1.33, "C10–C12": 1.55, "C12–F13": 1.34, "C12–F14": 1.36, "C12–F15": 1.34, "C7–C16": 1.55, "C16–F17": 1.36, "C16–F18": 1.34, "C16–F19": 1.36}, "bader_charge_e": -0.94, "bader_charges_e": {"Ir1": 0.54, "C2": 0.99, "O3": -1.06, "C4": 0.83, "O5": -1.07, "O6": -0.9, "C7": 0.42, "C8": -0.2, "C10": 0.6, "O11": -0.95, "C12": 1.79, "F13": -0.62, "F14": -0.61, "F15": -0.63, "C16": 1.76, "F17": -0.64, "F18": -0.61, "F19": -0.63}, "work_function_eV": {"the_layer_alone": 6.06, "with_it": 6.24}, "wavenumbers_cm-1": "761i 35 46 58 62 64 71 75 83 93 105 127 152 166 177 198 220 225 232 257 294 313 378 398 405 438 441 452 478 487 491 506 510 534 535 569 574 631 632 672 699 738 745 807 943 979 1049 1069 1087 1106 1133 1149 1181 1193 1770 1864 2020", "to_the_nearest_spectators_Å": ["F13–F(l) 2.95", "C2–F(l) 3.16"], "structure_Å": "Ir1 0.00 0.00 2.13; C2 -0.13 -0.75 3.85; O3 -0.21 -1.25 4.88; C4 -1.86 0.64 2.09; O5 -2.77 0.84 2.81; O6 2.32 -0.59 1.96; C7 2.97 0.67 1.88; C8 1.93 1.76 1.63; H9 2.64 3.08 1.68; C10 0.73 2.11 2.49; O11 -0.09 3.01 1.96; C12 0.88 2.47 3.98; F13 -0.33 2.70 4.53; F14 1.61 3.61 4.09; F15 1.49 1.52 4.71; C16 4.00 0.79 3.03; F17 5.19 0.19 2.73; F18 3.57 0.21 4.16; F19 4.26 2.10 3.29; Ir(s) -1.69 0.85 0.03; Ir(s) -0.27 -1.49 -0.11; Ir(s) 1.09 0.92 -0.16; Ir(s) 2.46 -1.46 -0.01; Ir(s) 3.86 0.83 -0.05; Ir(s) 2.52 3.21 0.01; Ir(s) -0.30 3.23 -0.04; F(l) -2.87 3.88 3.59; F(l) -2.93 -2.22 3.69"}}, "run_times": ["a search for a fragment's layers with the learned potential PET-MAD (234 atoms): 5,997 s on 16 vCPUs (AMD EPYC).", "anneals by molecular dynamics, and relaxations with a learned potential, and not DFT (178 atoms): 130 s on one shared H100.", "relaxations with a learned potential, and not DFT (178 atoms): 2 s on one shared H100.", "rev-vdW-DF2 relaxation of a slab in our DFT code, 4 runs (178 atoms): 619 to 1,157 s each on 16 vCPUs (AMD EPYC).", "a run of our DFT code that needed more memory, 3 runs (178 to 197 atoms): 327 to 622 s each on 16 vCPUs (AMD EPYC, Intel Xeon).", "a run of our DFT code that needed more memory (178 atoms): 1,292 s on 32 vCPUs (AMD EPYC).", "rev-vdW-DF2 single point on a slab in our DFT code, with a search for lower electronic states (178 atoms): 1,081 s on 60 vCPUs (Intel Xeon).", "a search for a fragment's poses with the learned potential PET-MAD (169 atoms): 2,943 s on 16 vCPUs (AMD EPYC).", "a search for a step's saddles with the learned potential PET-MAD, 2 runs (169 to 197 atoms): 837 to 2,069 s each on 16 vCPUs (AMD EPYC).", "a search for a fragment's poses among spectators with the learned potential PET-MAD (197 atoms): 3,248 s on 16 vCPUs (AMD EPYC).", "rev-vdW-DF2 search for a saddle and its ends in our DFT code, with the learned potential PET-MAD choosing the steps (197 atoms): 3,491 s on 16 vCPUs (AMD EPYC).", "rev-vdW-DF2 single point on a slab in our DFT code, with a search for lower electronic states, 2 runs (178 to 197 atoms): 1,069 to 1,070 s each on 32 vCPUs (AMD EPYC).", "r²SCAN+rVV10 single point on a slab in our DFT code, with a search for lower electronic states, 2 runs (178 to 197 atoms): 672 to 961 s each on 16 vCPUs (AMD EPYC).", "optB88-vdW single point on a slab in our DFT code, with a search for lower electronic states, 2 runs (178 to 197 atoms): 364 to 447 s each on 16 vCPUs (AMD EPYC, Intel Xeon).", "RPBE single point on a slab in our DFT code, with a search for lower electronic states, 2 runs (178 to 197 atoms): 245 to 264 s each on 16 vCPUs (AMD EPYC, Intel Xeon).", "rev-vdW-DF2 single point on a slab in our DFT code, with a search for lower electronic states (178 atoms): 206 s on 16 vCPUs (Intel Xeon).", "rev-vdW-DF2 force constants of an adsorbate by finite differences in our DFT code, 4 runs (197 atoms): 1,511 to 3,250 s each on 16 vCPUs (AMD EPYC, Intel Xeon)."]}